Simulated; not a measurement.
{"formula": "Na2BaFeV2O8", "space_group": "C2/m", "property": "band gap", "method": {"name": "HSE06, without phonons or spin–orbit coupling", "program": "dft", "known_error": "In our tests on 44 magnetic insulators of 3d metals, HSE06 missed the measured gap, mostly an edge of absorption, by 0.7 eV on average, and was usually too wide."}, "notes": ["The least direct gap is taken within one spin.", "Coordinates of k are in the reciprocal axes of the conventional cell.", "The remaining notes are on the crystal's structure and ground state.", "r²SCAN+U can choose the wrong magnetic order, or give one to a crystal that really has none.", "With a U, an order of the d orbitals can distort a crystal far more than it really does."], "caution": "The crystal's structure or ground state is in some doubt; see the notes after the results.", "structure": {"cell": {"a": 9.767, "b": 5.564, "c": 7.066, "beta": 90.02}, "sites": [["Na", "4i", 0.3366, 0, 0.6624], ["Ba", "2a", 0, 0, 0], ["Fe", "2c", 0, 0, 0.5], ["V", "4i", 0.333, 0, 0.2273], ["O", "4i", 0.1692, 0, 0.3132], ["O", "4i", 0.335, 0, 0.9883], ["O", "8j", 0.085, 0.2517, 0.683]], "relaxed_in": "r²SCAN+U (U = 2.5 eV on Fe and 1 eV on V)", "starting_structure": "a measured one from the Crystallography Open Database"}, "values": {"band_gap_eV": 2.19, "gap_type": "indirect", "valence_top_at": "zone-boundary point k = (1, 0, −0.5)", "conduction_bottom_at": "Γ", "least_direct_gap_eV": 2.31, "least_direct_gap_at": "zone-boundary point k = (1, 0, −0.5)", "sizes_of_the_largest_moments_within_atomic_spheres_μB": {"Fe": 3.46}}, "ground_state": {"method": "r²SCAN+U", "program": "dft", "energy_above_hull_meV_per_atom": 0, "band_gap_eV": 1.65, "magnetic_order": "ferromagnetic", "kind_of_order_is_decided_in_this_method": false}, "notes_on_the_results": {"notes": ["Both edges belong to the minority spin.", "The remaining notes are on the crystal's structure and ground state.", "The crystal's structure is within 0.1 Å of space group P-3m1.", "The crystal's relaxation began in space group P-3m1 with 14 atoms in the primitive cell, and didn't keep that symmetry.", "The magnetic order is undecided, since the lowest states are too close to rank with confidence.", "The gap depends on the order: in r²SCAN+U and on the same k-points, another state, with opposed spins and no net moment, has a gap that is 0.07 eV wider."]}, "run_times": {"this_property": ["HSE06 single point with band energies (14 atoms, 36 k-points, bands at 4 k-points, spin-polarised): 42 s on 16 vCPUs (AMD EPYC)."]}}